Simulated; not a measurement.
{"formula": "HfVAl", "space_group": "Imma", "property": "orbital make-up of the electronic states", "method": {"name": "r²SCAN, with Löwdin's projections of the states", "program": "our DFT code", "known_error": "In our tests on 61 crystals, our DFT code and VASP agreed within 0.05 eV on a centre and 1 point on a share nine times in ten, but another choice of orbitals often changes a share by 10 to 60% of itself, and typically moves a centre by 0.1 eV, or by 0.3 for an early metal's d and 0.7 for a metal's p."}, "notes": ["Our DFT code projects the states on free atoms' orbitals, made orthogonal by Löwdin's method, and our own script averages over energy, so counts and shares are approximate.", "A shell's centre is the mean energy of the middle 80% of its filled states, over all its element's atoms, and its marks are the means around their 10% and 90% points. Its count includes its share of the bonds, so a formally empty shell has one too.", "Energies are from the Fermi level, and states are counted down to −17 eV. A shell may have gaps between its marks, so its centre is a mean and needn't be a level. Weight in a distant band can pull a mark far out, and the centre too.", "Densities of states are of both spins, and are converged to about 5%, except beside narrow peaks and in dips. Those at the Fermi level are averaged over about 0.1 eV, so beside a steep edge they take in its tail.", "The rest of the states lies in shells that aren't named, such as most elements' outer s, or in no orbital, as between the atoms. Most metals' empty p shells aren't projected on, so their neighbours' counts and shares take in part of that weight.", "These states are calculated without spin–orbit coupling, which would split Hf 5d.", "The remaining notes are on the crystal's structure and ground state.", "r²SCAN can give a metal moments that are too large, or that the real one lacks, and can choose the wrong order.", "r²SCAN's large moments on V made several metals' volumes over 5% too large in our tests."], "structure": {"cell": {"a": 5.237, "b": 5.282, "c": 7.549}, "sites": [["Hf", "4e", 0, 0.25, 0.6154], ["V", "4c", 0.25, 0.25, 0.25], ["Al", "4a", 0, 0, 0]], "relaxed_in": "r²SCAN", "starting_structure": "a calculated one from the Alexandria database"}, "values": {"filled_shells": {"Hf 5d": {"electrons_per_atom": 3.0, "centre_eV": -1.73, "lower_mark_eV": -4.4, "upper_mark_eV": -0.3}, "V 3d": {"electrons_per_atom": 3.9, "centre_eV": -1.39, "lower_mark_eV": -3.1, "upper_mark_eV": -0.5}, "Al 3p": {"electrons_per_atom": 2.5, "centre_eV": -2.84, "lower_mark_eV": -5.9, "upper_mark_eV": -0.9}}, "states_at_the_fermi_level_per_eV_per_atom": 0.77, "mean_states_per_eV_per_atom_in_ranges_from_the_fermi_level": {"−1.5 to 0 eV": 1.09, "−0.3 to 0 eV": 0.61, "0 to 0.3 eV": 0.8, "0 to 1.5 eV": 0.76}, "shares_at_the_fermi_level_percent": {"Hf 5d": 52, "V 3d": 27, "Al 3p": 7, "the rest": 14}, "states_at_the_fermi_level_per_eV_per_atom_of_its_element": {"Hf 5d": 1.2, "V 3d": 0.63, "Al 3p": 0.17}}, "ground_state": {"method": "r²SCAN", "program": "our DFT code", "energy_above_hull_meV_per_atom": 16, "magnetic_order": "antiferromagnetic"}, "notes_on_the_results": {"notes": ["Within 1.5 eV of the Fermi level the density of states, per eV and atom and averaged over about 0.1 eV, is highest (1.74) at −1.20 eV. It stays above half of that from −1.93 to −0.48 eV, which reaches beyond those 1.5 eV. Within 1.5 eV of the Fermi level it is lowest (0.53) at −0.25 eV."]}, "run_times": {"this_property": ["Our DFT code, r²SCAN single point with density of states (12 atoms, 245 k-points, 1,521-point k-mesh for the density of states, spin-polarised): 51 s on 16 vCPUs (AMD EPYC)."]}}